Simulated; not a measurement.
{"title": "Si₂H₆(g) → Si₂H₅* + H*, at the two atoms of one dimer (bare Si and bare Si) on Si(001)-2×1, strained by −1.5% in its plane", "sort": "dissociative adsorption", "process": "epitaxy on Si from the vapour, or its doping, pretreatment or contamination", "equation": "Si₂H₆(g) → Si₂H₅* + H*", "surface": "Si(001)-2×1, strained by −1.5% in its plane: rows of dimers, eight to a cell. It is clean. The site is the two atoms of one dimer (Si and Si), which are bare. In the equation, * marks a group on the surface.", "molecules": ["disilane"], "series": [{"series": "dissociative adsorption, as the strain changes (reaction: Si₂H₆(g) → Si₂H₅* + H*; crystal: Si; face: (001)-2×1; cover of the other sites: none; at the two atoms of one dimer (bare Si and bare Si))", "what_changes": "the strain", "here": "strained by −1.5% in its plane"}, {"series": "dissociative adsorption, as the reaction changes (crystal: Si; face: (001)-2×1; cover of the other sites: none; strain: strained by −1.5% in its plane; at the two atoms of one dimer (bare Si and bare Si))", "what_changes": "the reaction", "here": "Si₂H₆(g) → Si₂H₅* + H*"}, {"series": "dissociative adsorption, as the crystal changes (reaction: Si₂H₆(g) → Si₂H₅* + H*; face: (001)-2×1; cover of the other sites: none; site: the two atoms of one dimer; strain: strained by −1.5% in its plane)", "what_changes": "the crystal", "here": "Si, at the two atoms of one dimer (bare Si and bare Si)"}], "method": {"slab": "The slab has 7 atomic layers, and was built, before its strain, at the bulk's r²SCAN+rVV10 lattice constants. Its lowest two layers are held, as is the underside's ending of H. The top's reconstruction and cover were chosen, and weren't tested against others. For this record DFT relaxed all but the 64 held atoms of the slab's 144 (Si₁₁₂H₃₂), in a periodic cell of 15.14 by 15.14 Å at 90° (2.29 nm²) that is 27.5 Å high.", "dft": "Plane-wave PAW DFT in our DFT code, with a cutoff of 510 eV (around which the plane waves fade out), the single k-point (0.25, 0.25), Gaussian smearing of 0.02 eV and a dipole correction. Each gas is one molecule in a box, at the same cutoff. Structures were converged on r²SCAN+rVV10's own forces, to 0.03 eV/Å unless a doubt says otherwise, by our optimiser, in which a learned potential only chooses the next point. Each energy is then a single point with a search for lower electronic states, magnetic ones included. The values in HSE06-D3(BJ), rev-vdW-DF2 and RPBE are such single points on r²SCAN+rVV10's structures, and not those methods' own minima or saddles. RPBE has no dispersion term, so can put a state that dispersion binds, as it does a large adsorbed molecule, far too high.", "search": "Paths were searched with the potential PET-MAD (PET-MAD-S 1.6, learned from r²SCAN without spin), with D3(BJ) added. From 2 choices of reacting atoms it relaxed 220 poses with the bonds half made, tried to climb from 35 of them to saddles, and drove the bonds from 20 other starts, and found 12 paths, repeats included. Some of those tries were on this slab with its other bare atoms of group IV capped by H, since the potential can let them catch the fragments. A saddle from there was only a first guess on the bare slab. 2 of the lowest paths were then tried in DFT. The record gives one that runs downhill from the gas if there is one, and otherwise the lowest, preferring those without side reactions. Each saddle has a negative curvature in DFT, and was followed down on both sides. A lower path, or another reaction altogether, may exist. Any barrier between the gas and the path's start wasn't searched for in DFT.", "zero_point_terms": "They are harmonic, from the vibrations of 14 atoms at and around the reacting bonds, with all the others held. Each is for r²SCAN+rVV10's own states, and needn't suit a method whose value is between others.", "warnings": "The optimiser's points go through the program's interface for dynamics, which can warn of a trajectory's energy whenever the search jumps to an unrelated structure. A real change of electronic state at a given structure shows against its single point, and is then listed as a doubt."}, "known_errors": ["This sort of step missed our check against measurements. Against 3 measured activation energies of hydrides' and HCl's sticking on Si(001) and Ge(001), with zero-point terms added and the lowest of our mechanisms for each, r²SCAN+rVV10 was off by 0.33 eV on average (98% of their mean size), and too low in each. On the same structures the error was 0.26 eV (77%) in HSE06-D3(BJ), 0.21 eV (62%) in rev-vdW-DF2, 0.19 eV (57%) in RPBE. An apparent activation energy of sticking is only a rough measure of the saddle's energy from the gas.", "In 94 random steps of this kind, a second search with two to four times the tries found a path more than 0.1 eV lower, or one with no barrier, in 6, where barriers averaged 1.0 eV. Six slower ones hadn't ended, and neither search can find a mechanism that wasn't among its routes.", "On our structures, mostly of non-metals, VASP's single points repeated 133 of r²SCAN+rVV10's barriers to 0.008 eV on average (1% of their mean size), and 159 reaction energies to 0.012 eV (1%). A finer k-mesh moved such values by under 0.01 eV on average (under 1%), and by 0.17 eV at most.", "Energies are electronic ones, extrapolated to no smearing, with no zero-point, thermal or entropy terms and no spin–orbit coupling. They hold for this slab and coverage, and the slab's size wasn't varied for this case."], "reacting_bonds": {"site_and_mechanism": "Si₂H₅ goes to a surface Si atom and H to the other", "bonds_to_form": ["Si146–Si12", "H147–Si11"], "bonds_to_break": ["Si146–H147"]}, "outcome": "One saddle was found on the path.", "values": [{"quantity": "barrier", "definition": "The energy of the saddle less that of the adsorbed complex. The path itself starts 0.09 eV above the latter, and no barrier between those two was calculated.", "eV": {"r²SCAN+rVV10": 0.18, "HSE06-D3(BJ)": 0.23, "rev-vdW-DF2": 0.26, "RPBE": 0.2}, "agreement": "The slab's 3 methods with dispersion span 0.08 eV, or 44% of r²SCAN+rVV10's value.", "zero_point_term_to_add_eV": {"r²SCAN+rVV10": -0.01}}, {"quantity": "saddle's energy from the gas", "definition": "The energy of the saddle less that of the reactants apart. It's negative where the saddle lies below the gas's level.", "eV": {"r²SCAN+rVV10": -0.45, "HSE06-D3(BJ)": -0.61, "rev-vdW-DF2": -0.33, "RPBE": 0.34}, "agreement": "The slab's 3 methods with dispersion agree on the sign, and span 0.28 eV, or 62% of r²SCAN+rVV10's value. RPBE, without dispersion, has the opposite sign to r²SCAN+rVV10.", "zero_point_term_to_add_eV": {"r²SCAN+rVV10": 0.0}}, {"quantity": "reverse barrier", "definition": "The energy of the saddle less that of the path's end.", "eV": {"r²SCAN+rVV10": 2.06, "HSE06-D3(BJ)": 2.08, "rev-vdW-DF2": 1.95, "RPBE": 1.9}, "agreement": "The slab's 3 methods with dispersion span 0.13 eV, or 6% of r²SCAN+rVV10's value.", "zero_point_term_to_add_eV": {"r²SCAN+rVV10": -0.03}}, {"quantity": "largest rise", "definition": "Each method's own largest rise from one state to a later one, between the reactants and the products, among the states that it calculated. In r²SCAN+rVV10 it's from the adsorbed complex to the saddle.", "eV": {"r²SCAN+rVV10": 0.18, "HSE06-D3(BJ)": 0.23, "rev-vdW-DF2": 0.26, "RPBE": 0.34}, "agreement": "The slab's 3 methods with dispersion span 0.08 eV, or 44% of r²SCAN+rVV10's value.", "zero_point_term_to_add_eV": {"r²SCAN+rVV10": -0.01}}, {"quantity": "adsorption energy", "definition": "The energy of the adsorbed complex less that of the reactants apart. It's negative where the gas binds, before it reacts. Only places near the reacting sites were searched.", "eV": {"r²SCAN+rVV10": -0.63, "HSE06-D3(BJ)": -0.84, "rev-vdW-DF2": -0.6, "RPBE": 0.15}, "agreement": "The slab's 3 methods with dispersion agree on the sign, and span 0.24 eV, or 38% of r²SCAN+rVV10's value. RPBE, without dispersion, has the opposite sign to r²SCAN+rVV10.", "zero_point_term_to_add_eV": {"r²SCAN+rVV10": 0.02}}, {"quantity": "reaction energy", "definition": "The energy of the path's end less that of the reactants apart. It's negative where the step releases energy. The product is the minimum in which this path ends, and may not be the lowest.", "eV": {"r²SCAN+rVV10": -2.51, "HSE06-D3(BJ)": -2.68, "rev-vdW-DF2": -2.28, "RPBE": -1.56}, "agreement": "The slab's 3 methods with dispersion agree on the sign, and span 0.40 eV, or 16% of r²SCAN+rVV10's value. RPBE, without dispersion, has the same sign as r²SCAN+rVV10.", "zero_point_term_to_add_eV": {"r²SCAN+rVV10": 0.04}}], "rate_constants": {"about": "log₁₀ of rates in s⁻¹ over one saddle at one site, by harmonic transition-state theory. Each takes its method's energies, and r²SCAN+rVV10's quantum vibrations of the atoms that the zero-point terms cover, with those under 50 cm⁻¹ raised to that. The spread is that of the methods with dispersion. It isn't the whole error, since tunnelling, other paths, anharmonic motion and the other atoms' entropy are left out. None is given where a barrier is too low for the theory, or from a molecule that the method binds by under 3kT. They haven't been checked against measurements, and aren't rates of growth or etching.", "tables": [{"of": "From the gas over the saddle. It's for a free site and an ideal gas at 1 Torr, and holds while adsorbed molecules mostly desorb again. None is given where they would mostly fill the site.", "rates": [{"celsius": 400, "log10_per_second": {"r²SCAN+rVV10": 4.0, "HSE06-D3(BJ)": null, "rev-vdW-DF2": 3.1, "RPBE": -2.0}}, {"celsius": 600, "log10_per_second": {"r²SCAN+rVV10": 3.4, "HSE06-D3(BJ)": 4.3, "rev-vdW-DF2": 2.7, "RPBE": -1.2}, "spread_in_decades": 1.6}, {"celsius": 800, "log10_per_second": {"r²SCAN+rVV10": 3.0, "HSE06-D3(BJ)": 3.7, "rev-vdW-DF2": 2.4, "RPBE": -0.7}, "spread_in_decades": 1.3}, {"celsius": 1000, "log10_per_second": {"r²SCAN+rVV10": 2.8, "HSE06-D3(BJ)": 3.4, "rev-vdW-DF2": 2.3, "RPBE": -0.4}, "spread_in_decades": 1.1}]}, {"of": "From the adsorbed complex over the saddle. The molecule can desorb instead, so this doesn't rank gases by how readily they react.", "rates": [{"celsius": 400, "log10_per_second": {"r²SCAN+rVV10": 10.3, "HSE06-D3(BJ)": 9.9, "rev-vdW-DF2": 9.7, "RPBE": null}, "spread_in_decades": 0.6}, {"celsius": 600, "log10_per_second": {"r²SCAN+rVV10": 10.6, "HSE06-D3(BJ)": 10.2, "rev-vdW-DF2": 10.1, "RPBE": null}, "spread_in_decades": 0.5}, {"celsius": 800, "log10_per_second": {"r²SCAN+rVV10": 10.7, "HSE06-D3(BJ)": 10.5, "rev-vdW-DF2": 10.3, "RPBE": null}, "spread_in_decades": 0.4}, {"celsius": 1000, "log10_per_second": {"r²SCAN+rVV10": 10.8, "HSE06-D3(BJ)": 10.6, "rev-vdW-DF2": 10.5, "RPBE": null}, "spread_in_decades": 0.3}]}, {"of": "Backwards from the path's end over the saddle.", "rates": [{"celsius": 400, "log10_per_second": {"r²SCAN+rVV10": -2.5, "HSE06-D3(BJ)": -2.6, "rev-vdW-DF2": -1.7, "RPBE": -1.3}, "spread_in_decades": 0.9}, {"celsius": 600, "log10_per_second": {"r²SCAN+rVV10": 1.0, "HSE06-D3(BJ)": 0.9, "rev-vdW-DF2": 1.6, "RPBE": 1.9}, "spread_in_decades": 0.7}, {"celsius": 800, "log10_per_second": {"r²SCAN+rVV10": 3.2, "HSE06-D3(BJ)": 3.1, "rev-vdW-DF2": 3.7, "RPBE": 3.9}, "spread_in_decades": 0.6}, {"celsius": 1000, "log10_per_second": {"r²SCAN+rVV10": 4.7, "HSE06-D3(BJ)": 4.6, "rev-vdW-DF2": 5.1, "RPBE": 5.3}, "spread_in_decades": 0.5}]}]}, "notes": ["HSE06-D3(BJ)'s values are less sure, since the program warned of the surface before the step, the saddle, the path's end and the adsorbed complex (dispersion reference change)."], "states": {"about": "All of these are r²SCAN+rVV10's, unless a key names another method. An atom's number is its place in the cell, and a bonded neighbour is any atom within about 1.3 times the sum of the covalent radii, which at a saddle can be a mere contact. Energies count from the surface before the step, with any arriving gas far away. An imaginary wavenumber is from DFT's curvature along a direction that the optimiser's model gave, so its size is a lower limit. Stiff vibrations are the harmonic ones above 1300 cm⁻¹, of the atoms around the reacting bonds alone. Bader's charges are left out where their basins were doubtful, and on a slab with covalent bonds between like atoms, where their signs can mislead. Löwdin's are on another scale, and are too positive by the electrons that their orbitals miss, as their mean shows. A slab's gap and edges are those of the whole thin slab at its k-points, surface states and underside included, so they aren't the material's own. Those points omit Γ, so they can overstate even the slab's gap, and serve only to compare states. Where a molecule has no bound empty level, its LUMO is a state of its box. The dipole is the whole cell's, and is positive where its positive end is on top.", "in_order": [{"state": "the surface before the step", "is": "a minimum", "bonded_neighbours_Å": {"Si11": "Si27 2.32, Si23 2.32, Si12 2.34", "Si12": "Si11 2.34, Si24 2.38, Si28 2.38"}, "loewdin_charges_e": {"Si11": 0.25, "Si12": -0.12, "mean of all atoms": 0.04}, "gap_eV": {"r²SCAN+rVV10": 0.74, "HSE06-D3(BJ)": 1.13}, "band_edges_from_the_vacuum_eV": {"r²SCAN+rVV10": {"highest_filled": -5.41, "lowest_empty": -4.67}, "HSE06-D3(BJ)": {"highest_filled": -5.58, "lowest_empty": -4.45}}, "dipole_e_Å": -0.3}, {"state": "the arriving gas", "is": "a molecule of Si₂H₆", "lengths_Å": {"Si146–H147": 1.48}, "stiff_vibrations_per_cm": [2209, 2214, 2215, 2216, 2224, 2225], "bonded_neighbours_Å": {"Si146": "H149 1.48, H148 1.48, H147 1.48, Si145 2.34", "H147": "Si146 1.48"}, "loewdin_charges_e": {"Si146": 0.4, "H147": -0.07, "mean of all atoms": 0.05}, "homo_lumo_gap_eV": {"r²SCAN+rVV10": 7.19, "HSE06-D3(BJ)": 7.45}}, {"state": "the adsorbed complex", "is": "a minimum off the path, the lowest that was found with the gas whole, which may lie at another site", "energy_eV": -0.63, "lengths_Å": {"Si146–H147": 1.48, "H150–Si14": 1.79, "Si145–Si14": 3.14}, "stiff_vibrations_per_cm": [1850, 2209, 2219, 2226, 2227, 2252], "bonded_neighbours_Å": {"Si14": "H150 1.79, Si30 2.33, Si26 2.33, Si13 2.40", "Si145": "H152 1.48, H151 1.48, H150 1.56, Si146 2.34", "Si146": "H147 1.48, H149 1.48, H148 1.48, Si145 2.34", "H147": "Si146 1.48", "H150": "Si145 1.56, Si14 1.79"}, "loewdin_charges_e": {"Si14": 0.25, "Si145": 0.5, "Si146": 0.4, "H147": -0.07, "H150": -0.09, "mean of all atoms": 0.04}, "gap_eV": {"r²SCAN+rVV10": 0.76, "HSE06-D3(BJ)": 1.14}, "dipole_e_Å": 0.05, "other_bonds_since_the_reactants": "Si14–H150 formed"}, {"state": "the path's start", "is": "a minimum", "energy_eV": -0.54, "lengths_Å": {"Si146–Si12": 3.39, "H147–Si11": 1.79, "Si146–H147": 1.57}}, {"state": "the saddle", "is": "a saddle", "energy_eV": -0.45, "lengths_Å": {"Si146–Si12": 2.89, "H147–Si11": 1.62, "Si146–H147": 1.7}, "angles_deg": {"H147–Si146–Si12": 79, "Si146–H147–Si11": 117}, "imaginary_wavenumber_per_cm": 130, "stiff_vibrations_per_cm": [1670, 1743, 2138, 2196, 2220, 2230], "bonded_neighbours_Å": {"Si11": "H147 1.62, Si27 2.33, Si23 2.35, Si12 2.39, Si146 2.83", "Si12": "Si28 2.35, Si24 2.37, Si11 2.39, Si146 2.89", "Si146": "H148 1.48, H149 1.50, H147 1.70, Si145 2.34, Si11 2.83, Si12 2.89", "H147": "Si11 1.62, Si146 1.70"}, "loewdin_charges_e": {"Si11": 0.23, "Si12": -0.2, "Si146": 0.47, "H147": -0.05, "mean of all atoms": 0.04}, "gap_eV": {"r²SCAN+rVV10": 0.8, "HSE06-D3(BJ)": 1.19}, "dipole_e_Å": 0.05, "other_bonds_since_the_reactants": "Si16–H150 formed"}, {"state": "the path's end", "is": "a minimum", "energy_eV": -2.51, "lengths_Å": {"Si146–Si12": 2.34, "H147–Si11": 1.49, "Si146–H147": 3.94}, "stiff_vibrations_per_cm": [1805, 2155, 2176, 2182, 2208, 2220], "bonded_neighbours_Å": {"Si11": "H147 1.49, Si27 2.35, Si23 2.35, Si12 2.40", "Si12": "Si146 2.34, Si28 2.35, Si24 2.35, Si11 2.40", "Si146": "H149 1.49, H148 1.49, Si12 2.34, Si145 2.35", "H147": "Si11 1.49"}, "loewdin_charges_e": {"Si11": 0.16, "Si12": 0.02, "Si146": 0.27, "H147": -0.04, "mean of all atoms": 0.04}, "gap_eV": {"r²SCAN+rVV10": 0.79, "HSE06-D3(BJ)": 1.18}, "dipole_e_Å": 0.04, "other_bonds_since_the_reactants": "Si16–H150 formed"}]}, "structures": {"about": "Positions in Å of the reacting groups and the atoms that hold them, with the vacuum along +z. The slab is periodic in its plane, so two bonded atoms may be printed a cell apart. The minima and saddles are r²SCAN+rVV10's.", "the path's start": "Si11 8.49 7.62 14.76; Si12 10.81 7.63 15.31; Si16 10.40 11.30 14.75; Si23 7.67 5.59 13.93; Si24 11.28 5.79 13.90; Si27 7.68 9.58 13.79; Si28 11.25 9.37 13.78; Si145 10.36 9.90 17.78; Si146 8.55 8.41 17.73; H147 7.84 8.14 16.35; H148 8.98 7.06 18.14; H149 7.39 8.86 18.54; H150 10.93 10.43 16.46; H151 9.92 11.14 18.47; H152 11.47 9.27 18.54", "the saddle": "Si11 8.41 7.62 14.81; Si12 10.76 7.66 15.25; Si16 10.41 11.32 14.76; Si23 7.69 5.57 13.91; Si24 11.28 5.78 13.90; Si27 7.68 9.58 13.80; Si28 11.23 9.40 13.74; Si145 10.60 10.02 17.69; Si146 9.03 8.31 17.48; H147 7.89 7.80 16.33; H148 9.52 7.04 18.06; H149 7.80 8.72 18.22; H150 11.11 10.68 16.38; H151 10.11 11.20 18.45; H152 11.83 9.45 18.31", "the path's end": "Si11 8.19 7.59 15.06; Si12 10.59 7.60 15.07; Si16 10.37 11.35 14.81; Si23 7.69 5.62 13.89; Si24 11.26 5.71 13.85; Si27 7.67 9.55 13.87; Si28 11.22 9.45 13.76; Si145 12.04 10.32 17.26; Si146 11.56 8.02 17.16; H147 7.70 7.60 16.47; H148 12.89 7.37 17.30; H149 10.71 7.63 18.32; H150 10.97 11.16 16.50; H151 11.99 10.95 18.60; H152 13.31 10.66 16.57"}, "run_times": ["relaxations with the learned potential PET-MAD and D3(BJ) (144 atoms): 43 s on 8 vCPUs (AMD EPYC).", "r²SCAN+rVV10 relaxation in our DFT code, with the learned potential PET-MAD choosing the steps, 5 runs (144 to 152 atoms): 68 to 109 s each on 16 vCPUs (AMD EPYC).", "r²SCAN+rVV10 single point in our DFT code, with a search for lower electronic states, 8 runs (144 to 152 atoms): 208 to 289 s each on 16 vCPUs (AMD EPYC, Intel Xeon).", "search for the step's paths with the learned potential PET-MAD and D3(BJ), 2 runs (152 to 166 atoms): 4,810 to 5,519 s each on 16 vCPUs (AMD EPYC).", "r²SCAN+rVV10 relaxation of a molecule in our DFT code, with the learned potential PET-MAD choosing the steps (8 atoms): 16 s on 8 vCPUs (AMD EPYC).", "r²SCAN+rVV10 single point of a molecule in our DFT code, with a search for lower electronic states (8 atoms): 25 s on 8 vCPUs (AMD EPYC).", "r²SCAN+rVV10 search for saddles and their ends in our DFT code, with the learned potential PET-MAD choosing the steps (152 atoms): 1,357 s on 16 vCPUs (AMD EPYC).", "rev-vdW-DF2 single point of a molecule in our DFT code, with a search for lower electronic states (8 atoms): 11 s on 8 vCPUs (AMD EPYC).", "RPBE single point of a molecule in our DFT code, with a search for lower electronic states (8 atoms): 6 s on 8 vCPUs (AMD EPYC).", "HSE06-D3(BJ) single point of a molecule in our DFT code, with a search for lower electronic states (8 atoms): 13 s on 8 vCPUs (AMD EPYC).", "rev-vdW-DF2 single point in our DFT code, with a search for lower electronic states (144 atoms): 114 s on 16 vCPUs (Intel Xeon).", "RPBE single point in our DFT code, with a search for lower electronic states (144 atoms): 58 s on 16 vCPUs (AMD EPYC).", "HSE06-D3(BJ) single point in our DFT code, with a search for lower electronic states (144 atoms): 17 s on one H200.", "rev-vdW-DF2 single points on 3 structures in our DFT code, with a search for lower electronic states (152 atoms): 193 s on 16 vCPUs (AMD EPYC).", "RPBE single points on 3 structures in our DFT code, with a search for lower electronic states (152 atoms): 197 s on 16 vCPUs (AMD EPYC).", "HSE06-D3(BJ) single points on 3 structures in our DFT code, with a search for lower electronic states (152 atoms): 55 s on one H200.", "r²SCAN+rVV10 force constants by finite differences in our DFT code, 4 runs (144 to 152 atoms): 629 to 1,727 s each on 16 vCPUs (AMD EPYC, Intel Xeon).", "r²SCAN+rVV10 force constants by finite differences in our DFT code (8 atoms): 80 s on 8 vCPUs (AMD EPYC)."]}